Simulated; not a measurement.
{"formula": "SrNi2F8", "space_group": "C2", "property": "magnetic ordering temperature, exchange couplings and magnons", "method": {"name": "r²SCAN+U (U = 2.4 eV on Ni) fit to collinear orders' energies, with a classical Monte Carlo", "program": "The DFT code and UppASD 6.0.2", "known_error": "On oxides and fluorides with a U it was mostly too low, and came within a quarter of the measured ordering temperature for 7 of 9 in our first test but only 1 of 11 in a second, where it gave 0.1 to 2 times the measured one, and it was far too high for a ferromagnetic iodide."}, "notes": ["These values belong to the calculated collinear order, which may well not be the real one, and another order would have others.", "The couplings are from the energies of collinear orders, with the relaxed crystal held. 22 runs were made, in cells of up to 22 atoms. The k-meshes have 32 to 64 points.", "The Curie–Weiss temperature is much rougher than an ordering temperature, and can have the wrong sign where couplings compete.", "A coupling's neighbours are the number of such pairs that an atom of its first site has, on average.", "With the same couplings, quantum spins S would have mean-field and Curie–Weiss temperatures (S + 1)/S times as large as these classical ones.", "With a U the couplings and magnons may still be too strong. Classical spins order too low, which can hide that in the temperature.", "The remaining notes are on the crystal's structure and ground state.", "In our tests on five chlorides and bromides, the gap in r²SCAN with a U was up to 1.5 eV too narrow. We have tested no fluoride, whose gap may be several eV too narrow.", "r²SCAN+U can choose the wrong magnetic order, or give one to a crystal that really has none."], "caution": "Some of these results are doubtful; see the notes after them.", "values": {"curie_temperature_K": 25, "mean_field_temperature_K": 41, "curie_weiss_temperature_K": 41, "model_keeps_the_order": true, "magnon_bandwidth_meV": 34, "spin_wave_stiffness_meV_Å2": 35, "exchange_stiffness_pJ_per_m": 0.2, "mean_spins_with_what_they_induce_μB": {"Ni": 1.0}, "chief_couplings": [{"pair": "Ni–Ni", "distance_Å": 3.52, "neighbours": 2, "J_meV": 2.25}, {"pair": "Ni–Ni", "distance_Å": 3.56, "neighbours": 2, "J_meV": 1.95}, {"pair": "Ni–Ni", "distance_Å": 4.78, "neighbours": 2, "J_meV": 0.07}, {"pair": "Ni–Ni", "distance_Å": 5.64, "neighbours": 1, "J_meV": 0.06}, {"pair": "Ni–Ni", "distance_Å": 5.71, "neighbours": 1, "J_meV": 0.07}, {"pair": "Ni–Ni", "distance_Å": 7.09, "neighbours": 2, "J_meV": 0.93}]}, "structure": {"cell": {"a": 11.849, "b": 4.778, "c": 5.237, "beta": 108.34}, "sites": [["Sr", "2a", 0, 0, 0], ["Ni", "4c", 0.2487, 0.0793, 0.7465], ["F", "4c", 0.1036, 0.4534, 0.1966], ["F", "4c", 0.1036, 0.2079, 0.699], ["F", "4c", 0.1931, 0.7608, 0.9262], ["F", "4c", 0.1936, 0.9133, 0.4111]], "relaxed_in": "r²SCAN+U (U = 2.4 eV on Ni)", "starting_structure": "a calculated one from the Open Quantum Materials Database"}, "ground_state": {"method": "r²SCAN+U", "program": "dft", "energy_above_hull_meV_per_atom": 38, "magnetic_order": "ferromagnetic", "kind_of_order_is_decided_in_this_method": false}, "notes_on_the_results": {"notes": ["They are fitted to E = −Σ J e·e over pairs of unit vectors, so a positive J favours parallel spins. There are 13 couplings, out to 7.2 Å, which take in those of longer bonds. Of the couplings, 7 are too small to tell from none, and taken as none. The fit has no separate term for one bond within that reach, at 7.09 Å, so its coupling is either missing or taken in by others. The fit misses the energies by 0.05 meV per spin, where those energies span 8.6 meV per spin.", "All of one atom's couplings add up to: Ni +10.5 meV.", "In the model this order is stable against every small turn, so no spiral, canting or other order lies lower.", "In one direction its order has next to no stiffness, since its layers or chains are hardly coupled or since couplings cancel, and a lone layer or chain of such spins never quite orders. So the Monte Carlo's figure is only an estimate: the temperature at which the order spreads across the finite sample that was simulated, or across one of its layers. Whether and where the real crystal orders would depend on its anisotropy and on quantum fluctuations, which are left out.", "The magnons are from linear spin-wave theory without anisotropy. Their stiffness is the geometric mean of three principal values that run from 4.1 to 110 meV Å².", "The remaining notes are on the crystal's structure and ground state.", "The magnetic order is undecided, since the lowest states are too close to rank with confidence.", "The gap depends on the order: in r²SCAN+U and on the same k-points, another state, with opposed spins and no net moment, has a gap that is 0.15 eV wider."]}, "run_times": {"this_property": ["r²SCAN+U single point, 11 runs (spin-polarised): from 18 s (11 atoms, 64 k-points) to 38 s (22 atoms, 32 k-points) on 4 vCPUs (AMD EPYC), summing to 5.8 min.", "r²SCAN+U single point, 11 runs (22 atoms, spin-polarised): from 17 s to 28 s (both of those: 48 k-points) on 16 vCPUs (AMD EPYC), summing to 3.9 min.", "UppASD, classical Heisenberg Monte Carlo temperature scan with the model's ground state and spin waves (2 spins and 10 couplings per cell, supercells of some thousands of spins): 30 s on 16 vCPUs (AMD EPYC).", "Together these used 94 vCPU-minutes."]}}